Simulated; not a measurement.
{"film": "Mo", "face": "Mo(110)", "precursor": "Mo(PhEt)2", "co_reactants": ["N2H4"], "abbreviations": {"PhEt": "ethylbenzene, C8H10"}, "about": "A calculated cycle of thermal atomic layer deposition (ALD), in growth on one face of the film itself, so it says nothing of nucleation on another material. Its values are calculated, and use a measurement only where they say so. The precursor and the process may never have been tried, and volatility wasn't calculated. * marks an adsorbed species, (g) a gas and (s) a solid. Formulas show which atoms are joined, and no multiple bonds.", "caveat": "In rev-vdW-DF2's tests of this slab with Cl, CO and an adatom, a finer k-mesh than the energies' moved an energy of adsorption by up to 0.03 eV (1.5%), a wider cell (where the site was the same) by 0.02 eV (0.8%), and more held layers by 0.02 eV (0.9%), where the percentages are of those energies' mean size. ", "series": ["Thermal ALD on Mo(110) with N2H4, in which the metal's precursor changes", "Thermal ALD on Mo(110) from Mo(PhEt)2, in which the co-reactant changes", "Thermal ALD from Mo(PhEt)2 and N2H4, in which the film or its face changes"], "conditions": "Mo(PhEt)2 at 10 Pa for 2 s, then N2H4 at 100 Pa for 10 s, each followed by 5 s in vacuum.", "method": {"slab": "The slab was cut from the crystal at rev-vdW-DF2's lattice (a = 3.149 Å), and is 6.7 Å thick, with its lowest 50% of atoms held.", "dft": "Plane-wave PAW DFT in our DFT code. Each adsorbed fragment and each step was calculated alone on a slab about 11 to 14 Å wide. Learned potentials proposed poses and paths, and rev-vdW-DF2 gave the structures and the adsorbates' harmonic vibrations. r²SCAN+rVV10, optB88-vdW and RPBE are single points on those. optB88-vdW is close kin to rev-vdW-DF2, so their agreement shows little. RPBE has no dispersion, and can leave a molecule unbound on those structures, which acts as a false barrier to its landing, so its kinetics means little for bulky precursors.", "network": "The steps were listed by rule: the loss of each ligand, the scissions of small fragments, chosen transfers of H and of ligands, and the ways to volatile products. A step outside that list may be faster. A metal complex or silane that any of our cycles doses is taken only in the pose in which it lands, even where a step makes it on the face. Some have a form that is lower by 0.2 to about 2 eV, so such a step can be far too slow. A larger ligand breaks down only by the one or two routes that a rough search with the learned potential PET-MAD found easiest, and takes H in one order. That choice matters: for one Ru precursor, adding other cycles' carbon fragments cut the growth 7 to 600 times, and the precursor's own deposition thousands of times.", "rates": "Harmonic transition-state theory, on the adsorbates' own modes less a saddle's lowest, with those under 50 cm⁻¹ raised to that, and ideal gases with their full entropy. There's no tunnelling, and equivalent paths count once. Diffusion and a molecule's landing in its adsorbed state are assumed to have no barrier. An atom joins or leaves a solid, with no barrier, as a bare adatom. On a flat face a lone one usually lies well above the solid, so the last ligand may leave more easily at a real step or island. A metal atom can also do so with one of the face's O, as at a kink, and in a further run with one halogen. Either can give etching, which may or may not be real. Where DFT's layers of a compound film's own elements, or of Al or Zn, gather into islands, atoms also pass straight between those and the solids, which can speed etching as well as growth, though a step's values are a lone adatom's. Other atoms first have to leave theirs.", "simulation": "Our own mean-field rate equations, with 15 sites a nm² and nothing fitted to measurements, ran from the clean face for up to 100 cycles. Residues can go on building up for thousands, so even a growth that isn't marked as still changing may later fall, or stop. By-products never return, one with a metal, Si or B but no C or H leaves no faster than its vapour pressure in that functional allows (where it isn't also a reactant, and the calculated solids and 100 Pa of O2 can make it up; RPBE's is often many powers of ten above the others', and can give false etching), and the face keeps its structure. In a cycle, residues stay on top and block the face, and a solid that their chemical potentials favour is only noted. The precursor was also run by itself, on the steps that all its cycles on this face share, and once more with its metal's carbides, nitrides, oxides and phosphides free to grow and one atomic layer of the film within reach. Any carbon of its own can also become graphite, with no barrier, in a third such run, and in no other. In those three its own O, and its N except on a nitride, are crowded as its other fragments are. No other solid has a surface of its own, so the model can miss the growth of an oxide that ends a real window. The cycles ended sooner only where they repeated exactly, or were very slow to integrate. Any others are marked as still changing if their deposit varied by over 5% plus 0.005 atoms a nm² in the last 30, unless they swing. A swing's mean can depend on the time steps. Bare foreign adatoms that are under 1e-20 a site name no solid, unless the face also holds islands of them, or bare carbon chains.", "crowding": "A fragment's binding weakens as in DFT's layers of it, or of one with the same two or more atoms other than H, and steeply beyond the densest, which a small cell can make too sharp for a large ligand. Any other, and NH3, is raised by the layer's spreading pressure times its van der Waals footprint, and if it's volatile by at most its binding. Any attraction in DFT's layers is left out, unless single atoms gather into islands. A gas with a calculated vapour pressure counts as volatile above 1e-4 Pa, a sharp switch that can itself start or stop the growth. Only this cycle's own layers lend their curves, so another cycle on this face may crowd the same fragment differently. A molecule that may lie on top of the layer takes almost no room, so one that evaporates slowly can pile up past a layer. A metal complex's saddle is raised as its reactants are, and any other by the mean of its two sides. There are no hydrogen bonds between unlike species, so NH3 and H2O are hindered too much. In 5678 of our rev-vdW-DF2 calculations of a fragment or a saddle in a layer of another, made after this rule was chosen, the mean rise was 0.52 eV, and 0.80 eV by this rule, whose mean error was 0.50 eV (77% of the rises' mean size). 40% of those layers were of O, CO, Cl or F, and 75% on pure metals. A full layer can jam, since a step's products need their whole size in it, which can give a false lack of growth. Growth can be very sensitive to those sizes: making one residue 7% smaller cut one cycle's a hundredfold, and giving fragments that differ only in H their own sizes, in place of one, moved some onsets by over 200 K, in several functionals alike. The model also assumes that H crowds only H, that bare metal atoms crowd only each other, that a co-reactant's own O, N, halogen, Si, B, Al or Zn species crowd only each other (but for O beside a halide or oxide precursor), and that all the rest crowd each other. In DFT's layers those groups do crowd each other. The assumption stands in for a real layer's defects and for reactions on top of it, so the groups' amounts can add up to more than a real face holds. One further run has a single group. Where a layer was calculated in two cells, and its lone fragment binds more strongly in the wider one than in the narrower, that gain is left out, as is any smaller repulsion."}, "checks_against_measurements": ["This model missed our pass mark against published processes (70% of each outcome right, and temperatures within 50 K, better than guessing their median and 75% in order). So did an earlier version, whose cases guided its changes. It ran at its own doses, on flat faces, and is fitted to no case, but wasn't built blind to any. Growth counted, self-limited or not, at any temperature that the paper tried, unless one foreign solid stayed favoured. The figures are rev-vdW-DF2's. Its new cases are too few for a pass. Of 6 processes that grew the metal, it grew it in 3, but all of those are just old cases with one more dose. In 6 that grew an oxide or a nitride, it grew no metal, but nothing else either. For 7 precursors, its temperatures of decomposition were a mean 219 K from the published ones (42% of the absolute temperature; +162 K with its sign), or 120 K (23%; +40 K) if their carbon can become graphite, against 85 K for guessing their median. Many of the published ones are only upper bounds, and one is disputed. On the old cases, which are no test of the changes, it grew the metal in 19 of the 24 that did (RPBE in 4, and rev-vdW-DF2 in 2 if every adsorbate crowds every other), and wrongly in 3 of the 11 that didn't. It was off by 78 K (16%; +58 K) in 18 lowest reported temperatures of growth, against 47 K for guessing, and by 267 K (50%; +255 K) in 8 of decomposition, or 126 K (24%; +37 K) with graphite, against 86 K. Temperatures outside 50 to 650 °C count as those ends, and without graphite 9 of the 15 precursors didn't decompose below 650 °C. Most of the processes that grew the metal burn the ligands of Ru, Rh or Ir, and none confirms the model's growth from a chloride, or of a silicide or an aluminide.", "Against the tabulated enthalpies of 26 whole reactions of 12 precursors (halides, carbonyls and RuO₄), for each molecule of precursor, the mean absolute error was 1.57 eV (47% of the mean size) in rev-vdW-DF2, 1.59 (47%) in r²SCAN+rVV10, 1.94 (57%) in optB88-vdW and 1.76 (52%) in RPBE. Every one was too far uphill in every method, so the methods' spread doesn't show this error. VASP repeated three of them in all but RPBE, and was a further 0.05 to 0.36 eV uphill (2% to 13% of the error). In rev-vdW-DF2, 93 differences between them of over 0.3 eV (5.1 on average) were 15% off, and 95% had the right sign. So rev-vdW-DF2 missed our pass mark (0.5 eV and 15%). For 3 that burn two precursors' ligands, the mean absolute error was 5.53 eV (8.9% of the mean size) in rev-vdW-DF2, 4.46 (7.1%) in r²SCAN+rVV10, 5.67 (9.1%) in optB88-vdW and 4.88 (7.8%) in RPBE. So rev-vdW-DF2 missed our pass mark (the same).", "Against 15 barriers of small molecules on Ru, Rh, Ir and NiAl, derived from measurements (three are those of functionals that match molecular beams, one of them RPBE), the mean absolute error was 0.41 eV (46% of the mean size) in rev-vdW-DF2, 0.50 (55%) in r²SCAN+rVV10, 0.35 (39%) in optB88-vdW and 0.16 (18%) in RPBE. On average rev-vdW-DF2 put the 7 from the gas 0.56 eV (77%) too low, the 5 splittings on the surface 0.29 eV (31%) too low and the 3 recombinations 0.28 eV (22%) too high. In rev-vdW-DF2, 29 differences between them of over 0.2 eV (0.87 on average) were 58% off, and 86% had the right sign. So rev-vdW-DF2 missed our pass mark (0.2 eV and 25%, with differences under 50% off and 85% right in sign). RPBE met it. Trends between faces are barely tested. No measured case had a halogen, a precursor or a large ligand, or was on Mo or a silicide.", "Against 9 binding energies of H, O and small molecules on Ru, Rh and Ir, derived from measurements, the mean absolute error was 0.33 eV (29% of the mean size) in rev-vdW-DF2, 0.49 (43%) in r²SCAN+rVV10, 0.33 (29%) in optB88-vdW and 0.29 (25%) in RPBE. In rev-vdW-DF2, all of them were too strong. RPBE's error is mostly that of NH₃ and two alkanes, which it binds too weakly or not at all. In rev-vdW-DF2, 7 differences between them of over 0.2 eV (0.61 on average) were 25% off, and 100% had the right sign. So rev-vdW-DF2 missed our pass mark (0.2 eV and 25%, with differences under 50% off and 85% right in sign). Trends between faces are barely tested. No measured case had a halogen, a precursor or a large ligand, or was on Mo or a compound."], "this_network": {"fragments": 64, "steps": {"with a saddle": 81, "with no saddle on their lowest proposed path": 1, "with an estimated top": 3}, "layers": 12}, "how_steps_are_given": "Each functional's list is the reaction energy and the barrier (electronic, in eV), and log10 of the rate constant per second at 200, 300 and 400 °C. All are for the bare face, and count from reactants that lie apart, so crowding changes them. A rate is the constant times each reactant's coverage, and a landing's is for one site at its dose's pressure. The bonds and the prefactor are rev-vdW-DF2's, and the prefactor goes with the electronic barrier at 300 °C. The lists of fastest steps rank only scissions, chosen transfers and desorption, and not additions or most other reverse steps, which may be faster.", "cycle": {"simulation": "rev-vdW-DF2's at 450 °C", "outcome": "self-limited growth, with solid MoC favoured", "its last cycle's balance for each Mo atom, to two figures, without traces but with side reactions, which an endless supply of gas can make huge": "Mo(PhEt)2(g) + 100 N2H4(g) → Mo(s) + 0.22 PhEt(g) + 0.12 cyclo[C(CHCH2)CHCHCHCHCH](g) + 13 HCN(g) + 200 H2(g) + 95 N2(g)", "route": "One closed route along that cycle's net flows, for one unit of Mo. Others run beside it, so its net reaction needn't be the balance.", "net": {"reaction": "Mo(PhEt)2(g) + 8 N2H4(g) → Mo(s) + 16 HCN(g) + 18 H2(g)", "electronic energy, and free energy at 200, 300 and 400 °C with each gas at 1 bar, in eV": {"rev-vdW-DF2": [19.85, -2.12, -5.66, -9.24], "r²SCAN+rVV10": [22.49, 0.52, -3.02, -6.61], "optB88-vdW": [18.22, -3.75, -7.29, -10.87], "RPBE": [16.3, -5.67, -9.2, -12.79]}, "agreement": "The functionals agree on the sign at 300 °C, where they differ by up to 6.18 eV, or 98% of its mean size.", "by_other_methods": {"about": "Enthalpy at 298 K, partly from measurement. The gases and the solid's free atoms are in each method, in Gaussians, with rev-vdW-DF2's vibrations. The atoms condense by their elements' measured enthalpies of sublimation (CRC Handbook, 2000), and a compound forms from its elements in rev-vdW-DF2. It has no spin–orbit coupling, whose lowering of a heavy atom would put deposition further downhill. No rate or simulation uses it. Against the tabulated enthalpies of 12 reductions of gaseous halides and oxides by H₂, the mean absolute error was 0.46 eV (20% of the mean size) in ωB97M-V, 0.55 (23%) in ωB97M(2) and 0.35 (15%) in CCSD(T). So ωB97M-V missed our pass mark (0.5 eV and 15%). On the 26 reactions by which the slabs' methods were checked, the mean absolute error was 0.72 eV (21% of the mean size) in ωB97M-V, 0.85 (25%) in ωB97M(2) and 0.32 (9.4%) in CCSD(T). On the 3 that burn ligands, the mean absolute error was 1.68 eV (2.7% of the mean size) in ωB97M-V, 1.68 (2.7%) in ωB97M(2) and 0.32 (2.1%) in CCSD(T) (on the 1 that gave a value). No scored case had Rh or Ir.", "enthalpy_at_25_°C_eV": {"CCSD(T)": 11.57, "ωB97M-V": 13.67, "ωB97M(2)": 12.93}}}, "doses": [{"dose": "Mo(PhEt)2", "sum": "Mo(PhEt)2(g) → Mo(s) + 10 H2(g) + 6 C2* + 4 C*", "steps": [{"step": "Mo(PhEt)2(g) → Mo(PhEt)2*", "rev-vdW-DF2": [-2.2, 0.0, 3.7, 3.6, 3.6], "r²SCAN+rVV10": [-2.51, 0.0, 3.7, 3.6, 3.6], "optB88-vdW": [-2.11, 0.0, 3.7, 3.6, 3.6], "RPBE": [0.21, 0.21, -3.6, -3.2, -2.9]}, {"step": "Mo(PhEt)2* → Mo(cyclo[C(CHCH3)CHCHCHCHCH])(PhEt)* + H*", "rev-vdW-DF2": [-3.53, 0.38, 10.5, 11.1, 11.5], "r²SCAN+rVV10": [-3.86, 0.4, 10.4, 10.9, 11.4], "optB88-vdW": [-3.21, 0.44, 9.9, 10.5, 11.0], "RPBE": [-2.18, 0.46, 9.7, 10.4, 10.9], "bonds_at_the_saddle": "C–H 1.47 Å", "log10_prefactor": 14.4}, {"step": "Mo(cyclo[C(CHCH3)CHCHCHCHCH])(PhEt)* → Mo(PhEt)* + cyclo[C(CHCH3)CHCHCHCHCH]*", "rev-vdW-DF2": [-0.51, 0.75, 4.5, 6.1, 7.2], "r²SCAN+rVV10": [-0.55, 0.85, 3.5, 5.2, 6.5], "optB88-vdW": [-0.59, 0.53, 6.9, 8.1, 8.9], "RPBE": [-0.69, 0.08, 11.6, 12.0, 12.2], "bonds_at_the_saddle": "Mo–C 2.95 Å", "log10_prefactor": 12.7}, {"step": "Mo(PhEt)* → Mo(cyclo[C(CHCH3)CHCHCHCHCH])* + H*", "rev-vdW-DF2": [-0.53, 0.46, 9.0, 9.6, 10.1], "r²SCAN+rVV10": [-0.67, 0.41, 9.6, 10.1, 10.5], "optB88-vdW": [-0.4, 0.55, 8.1, 8.9, 9.4], "RPBE": [-0.12, 0.72, 6.2, 7.3, 8.1], "bonds_at_the_saddle": "C–H 1.44 Å", "log10_prefactor": 13.7}, {"step": "Mo(cyclo[C(CHCH3)CHCHCHCHCH])* → Mo* + cyclo[C(CHCH3)CHCHCHCHCH]*", "rev-vdW-DF2": [-0.16, 0.58, 7.0, 8.1, 8.9], "r²SCAN+rVV10": [-0.16, 0.63, 6.5, 7.7, 8.5], "optB88-vdW": [-0.22, 0.49, 8.0, 8.9, 9.6], "RPBE": [-0.3, 0.49, 8.0, 8.9, 9.6], "bonds_at_the_saddle": "Mo–C 2.98 Å", "log10_prefactor": 13.2}, {"step": "cyclo[C(CHCH3)CHCHCHCHCH]* → cyclo[C(CHCH2)CHCHCHCHCH]* + H*", "times": "2", "rev-vdW-DF2": [-0.69, 0.33, 10.6, 11.0, 11.3], "r²SCAN+rVV10": [-0.75, 0.36, 10.3, 10.8, 11.1], "optB88-vdW": [-0.66, 0.39, 9.9, 10.5, 10.8], "RPBE": [-0.6, 0.41, 9.8, 10.3, 10.7], "bonds_at_the_saddle": "C–H 1.52 Å", "log10_prefactor": 13.9}, {"step": "cyclo[C(CHCH2)CHCHCHCHCH]* → cyclo[C(CHCH)CHCHCHCHCH]* + H*", "times": "2", "rev-vdW-DF2": [-0.29, 0.62, 7.9, 8.8, 9.5], "r²SCAN+rVV10": [-0.33, 0.67, 7.3, 8.4, 9.1], "optB88-vdW": [-0.23, 0.65, 7.5, 8.5, 9.3], "RPBE": [-0.22, 0.66, 7.4, 8.5, 9.2], "bonds_at_the_saddle": "C–H 1.67 Å", "log10_prefactor": 14.3}, {"step": "cyclo[C(CHCH)CHCHCHCHCH]* → cyclo[C(CCH)CHCHCHCHCH]* + H*", "times": "2", "rev-vdW-DF2": [-0.64, 0.48, 9.3, 10.0, 10.5], "r²SCAN+rVV10": [-0.74, 0.46, 9.4, 10.1, 10.6], "optB88-vdW": [-0.57, 0.56, 8.5, 9.3, 9.9], "RPBE": [-0.62, 0.51, 8.9, 9.7, 10.2], "bonds_at_the_saddle": "C–H 1.48 Å", "log10_prefactor": 14.2}, {"step": "cyclo[C(CCH)CHCHCHCHCH]* → cyclo[C(CCH)CCHCHCHCH]* + H*", "times": "2", "rev-vdW-DF2": [0.17, 1.01, 3.8, 5.4, 6.6], "r²SCAN+rVV10": [0.15, 1.07, 3.1, 4.9, 6.1], "optB88-vdW": [0.18, 1.07, 3.1, 4.9, 6.1], "RPBE": [0.2, 1.06, 3.2, 4.9, 6.2], "bonds_at_the_saddle": "C–H 1.57 Å", "log10_prefactor": 14.3}, {"step": "cyclo[C(CCH)CCHCHCHCH]* → cyclo[C(C)CCHCHCHCH]* + CH*", "times": "2", "rev-vdW-DF2": [-0.04, 1.12, 1.8, 3.8, 5.2], "r²SCAN+rVV10": [-0.11, 1.16, 1.3, 3.4, 4.8], "optB88-vdW": [-0.08, 1.12, 1.8, 3.8, 5.2], "RPBE": [-0.06, 1.15, 1.5, 3.5, 5.0], "bonds_at_the_saddle": "C–C 2.04 Å", "log10_prefactor": 13.6}, {"step": "cyclo[C(C)CCHCHCHCH]* → CCHCHCHCHCC*", "times": "2", "rev-vdW-DF2": [-0.69, 0.92, 3.9, 5.6, 6.7], "r²SCAN+rVV10": [-0.86, 0.89, 4.2, 5.8, 6.9], "optB88-vdW": [-0.68, 0.97, 3.3, 5.1, 6.3], "RPBE": [-0.73, 0.92, 3.9, 5.5, 6.7], "bonds_at_the_saddle": "C–C 1.89 Å", "log10_prefactor": 13.6}, {"step": "CCHCHCHCHCC* → CCHCHCCHCC* + H*", "times": "2", "rev-vdW-DF2": [-0.28, 0.6, 8.3, 9.2, 9.9], "r²SCAN+rVV10": [-0.36, 0.61, 8.2, 9.1, 9.8], "optB88-vdW": [-0.27, 0.66, 7.6, 8.6, 9.4], "RPBE": [-0.26, 0.65, 7.7, 8.8, 9.5], "bonds_at_the_saddle": "C–H 1.61 Å", "log10_prefactor": 14.4}, {"step": "CCHCHCCHCC* → CHCCHCC* + CHC*", "times": "2", "rev-vdW-DF2": [-0.62, 0.95, 4.0, 5.6, 6.7], "r²SCAN+rVV10": [-0.67, 0.96, 3.9, 5.5, 6.6], "optB88-vdW": [-0.53, 1.09, 2.5, 4.4, 5.7], "RPBE": [-0.6, 1.09, 2.5, 4.3, 5.6], "bonds_at_the_saddle": "C–C 1.80 Å", "log10_prefactor": 13.9}, {"step": "CHCCHCC* → CHCCH* + C2*", "times": "2", "rev-vdW-DF2": [-0.47, 0.92, 3.7, 5.3, 6.5], "r²SCAN+rVV10": [-0.61, 0.87, 4.2, 5.7, 6.8], "optB88-vdW": [-0.46, 0.97, 3.2, 4.9, 6.1], "RPBE": [-0.43, 1.02, 2.7, 4.5, 5.7], "bonds_at_the_saddle": "C–C 2.06 Å", "log10_prefactor": 13.4}, {"step": "CHCCH* → CHC* + CH*", "times": "2", "rev-vdW-DF2": [-0.78, 0.51, 7.9, 8.9, 9.5], "r²SCAN+rVV10": [-0.92, 0.51, 8.0, 8.9, 9.6], "optB88-vdW": [-0.83, 0.51, 8.0, 9.0, 9.6], "RPBE": [-0.83, 0.5, 8.1, 9.0, 9.6], "bonds_at_the_saddle": "C–C 1.96 Å", "log10_prefactor": 13.4}, {"step": "CHC* → C2* + H*", "times": "4", "rev-vdW-DF2": [-0.15, 1.0, 3.8, 5.5, 6.6], "r²SCAN+rVV10": [-0.21, 1.02, 3.6, 5.3, 6.5], "optB88-vdW": [-0.14, 1.05, 3.3, 5.1, 6.3], "RPBE": [-0.1, 1.05, 3.3, 5.0, 6.3], "bonds_at_the_saddle": "C–H 1.39 Å", "log10_prefactor": 14.3}, {"step": "CH* → C* + H*", "times": "4", "rev-vdW-DF2": [-0.01, 1.11, 2.3, 4.2, 5.5], "r²SCAN+rVV10": [-0.03, 1.18, 1.5, 3.5, 4.9], "optB88-vdW": [0.04, 1.17, 1.6, 3.6, 5.0], "RPBE": [0.16, 1.24, 0.9, 3.0, 4.5], "bonds_at_the_saddle": "C–H 1.53 Å", "log10_prefactor": 13.9}, {"step": "2 H* → H2*, with no saddle by assumption", "times": "10", "note": "Many starts of H2* fell apart as they relaxed on the learned potential PET-MAD, so the simulation lets it split and rejoin with no saddle, beside any path that has one. DFT didn't test that.", "reaction_energy_eV": {"rev-vdW-DF2": 1.01, "r²SCAN+rVV10": 1.13, "optB88-vdW": 0.99, "RPBE": 0.95}}, {"step": "H2* → H2(g)", "times": "10", "rev-vdW-DF2": [0.4, 0.4, 10.5, 11.1, 11.6], "r²SCAN+rVV10": [0.49, 0.49, 9.5, 10.3, 10.9], "optB88-vdW": [0.35, 0.35, 11.0, 11.6, 11.9], "RPBE": [0.21, 0.21, 12.6, 12.8, 13.0], "log10_prefactor": 14.7}, {"step": "Mo* → Mo(s)", "reaction_energy_eV": {"rev-vdW-DF2": -1.12, "r²SCAN+rVV10": -1.18, "optB88-vdW": -1.03, "RPBE": -0.99}}]}, {"dose": "N2H4", "sum": "8 N2H4(g) + 6 C2* + 4 C* → 16 HCN(g) + 8 H2(g)", "steps": [{"step": "N2H4(g) → N2H4*", "times": "8", "rev-vdW-DF2": [-1.73, 0.0, 5.2, 5.1, 5.1], "r²SCAN+rVV10": [-1.88, 0.0, 5.2, 5.1, 5.1], "optB88-vdW": [-1.71, 0.0, 5.2, 5.1, 5.1], "RPBE": [-0.91, 0.0, 5.2, 5.1, 5.1]}, {"step": "N2H4* → NH2NH* + H*", "times": "8", "rev-vdW-DF2": [-1.25, 0.58, 8.2, 9.0, 9.6], "r²SCAN+rVV10": [-1.34, 0.59, 8.1, 8.9, 9.5], "optB88-vdW": [-1.24, 0.63, 7.7, 8.6, 9.2], "RPBE": [-1.12, 0.69, 7.0, 8.0, 8.7], "bonds_at_the_saddle": "N–H 1.30 Å", "log10_prefactor": 14.1}, {"step": "NH2NH* → NHNH* + H*", "times": "8", "rev-vdW-DF2": [-0.79, 0.97, 5.1, 6.6, 7.6], "r²SCAN+rVV10": [-0.88, 1.0, 4.8, 6.3, 7.4], "optB88-vdW": [-0.76, 1.02, 4.6, 6.1, 7.3], "RPBE": [-0.65, 1.1, 3.8, 5.5, 6.7], "bonds_at_the_saddle": "N–H 1.45 Å", "log10_prefactor": 15.1}, {"step": "NHNH* → 2 NH*", "times": "8", "rev-vdW-DF2": [-2.44, 0.22, 11.5, 11.9, 12.1], "r²SCAN+rVV10": [-2.61, 0.25, 11.3, 11.7, 12.0], "optB88-vdW": [-2.48, 0.2, 11.8, 12.1, 12.3], "RPBE": [-2.42, 0.23, 11.4, 11.8, 12.1], "bonds_at_the_saddle": "N–N 1.80 Å", "log10_prefactor": 13.9}, {"step": "C2* → 2 C*", "times": "6", "rev-vdW-DF2": [0.13, 1.78, -5.2, -2.0, 0.3], "r²SCAN+rVV10": [0.1, 1.82, -5.6, -2.3, 0.1], "optB88-vdW": [0.21, 1.78, -5.1, -1.9, 0.4], "RPBE": [0.35, 1.74, -4.7, -1.5, 0.7], "bonds_at_the_saddle": "C–C 2.06 Å", "log10_prefactor": 13.7}, {"step": "NH* → H* + N*", "times": "16", "rev-vdW-DF2": [-0.2, 1.16, 2.6, 4.5, 5.9], "r²SCAN+rVV10": [-0.25, 1.21, 2.1, 4.1, 5.5], "optB88-vdW": [-0.2, 1.22, 2.0, 4.0, 5.4], "RPBE": [-0.2, 1.19, 2.4, 4.3, 5.7], "bonds_at_the_saddle": "N–H 1.30 Å", "log10_prefactor": 14.8}, {"step": "C* + N* → CN*", "times": "16", "rev-vdW-DF2": [0.51, 1.96, -7.7, -4.1, -1.5], "r²SCAN+rVV10": [0.58, 2.09, -9.1, -5.2, -2.5], "optB88-vdW": [0.52, 1.95, -7.5, -4.0, -1.4], "RPBE": [0.43, 1.84, -6.4, -3.0, -0.6], "bonds_at_the_saddle": "C–N 1.88 Å", "log10_prefactor": 13.2}, {"step": "CN* + H* → HCN*", "times": "16", "rev-vdW-DF2": [0.12, 1.24, 0.5, 2.8, 4.4], "r²SCAN+rVV10": [0.18, 1.32, -0.4, 2.1, 3.8], "optB88-vdW": [0.11, 1.25, 0.4, 2.7, 4.3], "RPBE": [0.08, 1.24, 0.5, 2.8, 4.4], "bonds_at_the_saddle": "C–H 1.65 Å", "log10_prefactor": 13.7}, {"step": "HCN* → HCN(g)", "times": "16", "rev-vdW-DF2": [3.36, 3.36, -18.3, -12.1, -7.8], "r²SCAN+rVV10": [3.65, 3.65, -21.4, -14.7, -10.0], "optB88-vdW": [3.23, 3.23, -16.9, -11.0, -6.8], "RPBE": [2.58, 2.58, -9.9, -5.2, -1.9], "log10_prefactor": 17.4}, {"step": "2 H* → H2*, with no saddle by assumption", "times": "8", "values": "as above"}, {"step": "H2* → H2(g)", "times": "8", "values": "as above"}]}]}, "competing_reactions": {"fastest_steps_of_each_reactant_and_ligand": {"Mo(PhEt)2*": [{"step": "Mo(PhEt)2* → Mo(cyclo[C(CHCH3)CHCHCHCHCH])(PhEt)* + H*", "values": "as above"}, {"step": "Mo(PhEt)2* → Mo(PhEt)* + PhEt*", "note": "Its top isn't a converged saddle, but is held where a learned potential's was.", "rev-vdW-DF2": [-3.34, 1.6, 3.4, 4.7], "r²SCAN+rVV10": [-3.56, 1.04, 2.1, 3.8, 5.1], "optB88-vdW": [-3.21, 1.09, 1.4, 3.3, 4.6], "RPBE": [-2.56, 1.12, 1.1, 3.1, 4.4], "log10_prefactor": 12.9}, {"step": "Mo(PhEt)2* → Mo(PhEt)2(g)", "rev-vdW-DF2": [2.2, 2.2, -5.5, -1.3, 1.5], "r²SCAN+rVV10": [2.51, 2.51, -8.9, -4.1, -0.8], "optB88-vdW": [2.11, 2.11, -4.5, -0.5, 2.2], "RPBE": [-0.21, 0.0, 13.0, 13.1, 13.1], "log10_prefactor": 18.0}], "N2H4*": [{"step": "N2H4* → 2 NH2*", "rev-vdW-DF2": [-2.65, 0.28, 11.2, 11.6, 11.9], "r²SCAN+rVV10": [-2.78, 0.39, 10.0, 10.7, 11.1], "optB88-vdW": [-2.7, 0.24, 11.6, 12.0, 12.2], "RPBE": [-2.57, 0.27, 11.3, 11.7, 12.0], "bonds_at_the_saddle": "N–N 1.79 Å", "log10_prefactor": 14.1}, {"step": "N2H4* → NH2NH* + H*", "values": "as above"}, {"step": "N2H4* → N2H4(g)", "rev-vdW-DF2": [1.73, 1.73, -0.6, 2.5, 4.6], "r²SCAN+rVV10": [1.88, 1.88, -2.1, 1.2, 3.5], "optB88-vdW": [1.71, 1.71, -0.3, 2.6, 4.7], "RPBE": [0.91, 0.91, 8.2, 9.7, 10.7], "log10_prefactor": 17.7}], "PhEt*": [{"step": "PhEt* → cyclo[C(CHCH3)CHCHCHCHCH]* + H*", "rev-vdW-DF2": [-0.7, 0.19, 11.7, 11.8, 12.0], "r²SCAN+rVV10": [-0.85, 0.17, 11.9, 12.0, 12.1], "optB88-vdW": [-0.59, 0.24, 11.2, 11.4, 11.6], "RPBE": [-0.3, 0.37, 9.7, 10.3, 10.6], "bonds_at_the_saddle": "C–H 1.47 Å", "log10_prefactor": 13.5}, {"step": "PhEt* → PhEt(g)", "rev-vdW-DF2": [2.65, 2.65, -10.4, -5.4, -2.0], "r²SCAN+rVV10": [2.95, 2.95, -13.6, -8.0, -4.2], "optB88-vdW": [2.48, 2.48, -8.6, -3.9, -0.7], "RPBE": [0.8, 0.8, 9.3, 10.8, 11.9], "log10_prefactor": 17.9}]}, "the_precursor_alone": {"about": "One dose and purge of the precursor on the clean face at 400 °C, in rev-vdW-DF2's simulation.", "gases_given_off_less_taken_up_per_nm2": {"H2(g)": 9.1, "Mo(PhEt)2(g)": -0.94, "cyclo[C(CCH)CHCHCHCHCH](g)": 0.095}, "left_on_each_nm2": {"C2*": 6.7, "C*": 0.86}, "one_of_its_routes": "Mo(PhEt)2(g) → Mo(s) + 10 H2(g) + 8 C2*", "steps": [{"step": "Mo(PhEt)2(g) → Mo(PhEt)2*", "values": "as above"}, {"step": "Mo(PhEt)2* → Mo(cyclo[C(CHCH3)CHCHCHCHCH])(PhEt)* + H*", "values": "as above"}, {"step": "Mo(cyclo[C(CHCH3)CHCHCHCHCH])(PhEt)* → Mo(PhEt)* + cyclo[C(CHCH3)CHCHCHCHCH]*", "values": "as above"}, {"step": "Mo(PhEt)* → Mo(cyclo[C(CHCH3)CHCHCHCHCH])* + H*", "values": "as above"}, {"step": "Mo(cyclo[C(CHCH3)CHCHCHCHCH])* → Mo* + cyclo[C(CHCH3)CHCHCHCHCH]*", "values": "as above"}, {"step": "cyclo[C(CHCH3)CHCHCHCHCH]* → cyclo[C(CHCH2)CHCHCHCHCH]* + H*", "times": "2", "values": "as above"}, {"step": "cyclo[C(CHCH2)CHCHCHCHCH]* → cyclo[C(CHCH)CHCHCHCHCH]* + H*", "times": "2", "values": "as above"}, {"step": "cyclo[C(CHCH)CHCHCHCHCH]* → cyclo[C(CCH)CHCHCHCHCH]* + H*", "times": "2", "values": "as above"}, {"step": "cyclo[C(CCH)CHCHCHCHCH]* → cyclo[C(CCH)CCHCHCHCH]* + H*", "times": "2", "values": "as above"}, {"step": "cyclo[C(CCH)CCHCHCHCH]* → cyclo[C(C)CCHCHCHCH]* + CH*", "times": "2", "values": "as above"}, {"step": "cyclo[C(C)CCHCHCHCH]* → CCHCHCHCHCC*", "times": "2", "values": "as above"}, {"step": "CCHCHCHCHCC* → CCHCHCCHCC* + H*", "times": "2", "values": "as above"}, {"step": "CCHCHCCHCC* → CHCCHCC* + CHC*", "times": "2", "values": "as above"}, {"step": "CHCCHCC* → CHCCH* + C2*", "times": "2", "values": "as above"}, {"step": "CHCCH* → CHC* + CH*", "times": "2", "values": "as above"}, {"step": "CHC* → C2* + H*", "times": "4", "values": "as above"}, {"step": "CH* → C* + H*", "times": "4", "values": "as above"}, {"step": "2 C* → C2*", "times": "2", "rev-vdW-DF2": [-0.13, 1.65, -4.3, -1.3, 0.9], "r²SCAN+rVV10": [-0.1, 1.72, -5.0, -1.9, 0.4], "optB88-vdW": [-0.21, 1.57, -3.5, -0.6, 1.4], "RPBE": [-0.35, 1.39, -1.5, 1.1, 2.8], "bonds_at_the_saddle": "C–C 2.06 Å", "log10_prefactor": 13.2}, {"step": "2 H* → H2*, with no saddle by assumption", "times": "10", "values": "as above"}, {"step": "H2* → H2(g)", "times": "10", "values": "as above"}, {"step": "Mo* → Mo(s)", "values": "as above"}]}, "by_thermodynamics": {"about": "Each reactant's most favourable overall reaction by itself or with the film, whatever its rate, among the calculated solids and this network's gases, by rev-vdW-DF2's free energy at 300 °C.", "Mo(PhEt)2": {"reaction": "31 Mo(s) + Mo(PhEt)2(g) → 16 Mo2C(s) + 10 H2(g)", "electronic energy, and free energy at 200, 300 and 400 °C with each gas at 1 bar, in eV": {"rev-vdW-DF2": [-8.81, -16.41, -17.45, -18.54], "r²SCAN+rVV10": [-7.02, -14.62, -15.66, -16.75], "optB88-vdW": [-8.04, -15.63, -16.67, -17.76], "RPBE": [-4.61, -12.21, -13.25, -14.34]}, "agreement": "The functionals agree on the sign at 300 °C, where they differ by up to 4.20 eV, or 27% of its mean size."}, "N2H4": {"reaction": "4 Mo(s) + N2H4(g) → 2 Mo2N(s) + 2 H2(g)", "electronic energy, and free energy at 200, 300 and 400 °C with each gas at 1 bar, in eV": {"rev-vdW-DF2": [-2.49, -3.43, -3.52, -3.62], "r²SCAN+rVV10": [-2.29, -3.23, -3.32, -3.42], "optB88-vdW": [-2.59, -3.53, -3.63, -3.73], "RPBE": [-1.28, -2.22, -2.32, -2.42]}, "agreement": "The functionals agree on the sign at 300 °C, where they differ by up to 1.31 eV, or 41% of its mean size."}}, "decomposition_in_the_gas": {"method": "Single points in Gaussian bases in our DFT code, on PBE0-D3(BJ) structures, for the single steps that a search with the learned potential OrbMol-v2 found likeliest. Saddles have transition-state theory's rates, and bonds that break without one a ceiling, from rejoining at every collision. The rates are for 10 Pa of the vapour in 100 Pa of N2, and are forward ones alone, so less is lost where the products rejoin. Surfaces, chains and routes of several steps aren't counted, and can be far faster. Against 5 measured rates of silanes' and aluminium alkyls' eliminations at high pressure, the rates were off by a mean factor of 18.1 in ωB97M-V, 19.8 in PBE0-D3(BJ) and 86.0 in r²SCAN-D4. As free-energy barriers, in ωB97M-V, 8 differences between them of over 0.2 eV (0.68 on average) were 29% off, and 100% had the right sign. So ωB97M-V missed our pass mark (tenfold, with differences under 50% off and 85% right in sign). No transition metal's rate was checked, nor the slowing at low pressure. These rates aren't in the simulation.", "Mo(PhEt)2": {"fastest_at_400_°C": "Mo(PhEt)2 → Mo(cyclo[C(CH2)CHCHCHCHCH])(PhEt) + CH3", "log10 of a ceiling on the calculated channels' forward rate per second at 200, 300 and 400 °C": {"ωB97M-V": [-14.9, -8.8, -4.5], "PBE0-D3(BJ)": [-14.3, -8.4, -4.2], "r²SCAN-D4": [-11.4, -6.0, -2.1], "ωB97M(2)": [-17.5, -11.0, -6.4]}}, "N2H4": {"fastest_at_400_°C": "N2H4 → 2 NH2", "doubts": ["The total lacks N2H4 → NHNH + H2, which has no rate but may be faster."], "log10 of a ceiling on the calculated channels' forward rate per second at 200, 300 and 400 °C": {"ωB97M-V": [-16.7, -11.6, -8.0], "PBE0-D3(BJ)": [-16.1, -11.1, -7.6], "r²SCAN-D4": [-13.5, -9.0, -5.9], "ωB97M(2)": [-16.8, -11.7, -8.1], "CCSD(T)": [-15.6, -10.7, -7.3]}}}}, "simulated_growth": {"about": "Simulated every 25 °C. Growth is the metal's atoms a nm² in the last cycle, and counts from 0.15. It's unlimited, as in chemical vapour deposition, if it's over 30 or if a dose of the precursor by itself still deposits over a quarter as much after 200 to 1,900 s of it, on the shared steps, which lack any traps or routes that this cycle's add. That deposit may then still be changing, by tenfold or more. What one reactant deposits otherwise is named at about that share, and etching is a net loss of the metal. Such rates assume an endless supply of gas. Self-limited growth needn't be saturated, since the cycle may clear the residues that stop a reactant by itself. A window is where growth is self-limited, the metal's share of the deposit is within 9 at.% of the film's, the precursor doesn't go on depositing with its residues, and no foreign solid is named. One is named only if it's favoured at the end of every dose (in unlimited growth, of the precursor's), among the elements and the incomplete set of compounds, nearly all binary, that were calculated. The face also has to hold over one atom a nm² of each of its foreign elements, even if only in whole ligands, so a solid may be favoured within a window too. Of several, the one that gains most for each of its atoms is named, though another may be more stable. All four functionals put every checked deposition from a halide, a carbonyl or RuO4 too far uphill, by about half of its enthalpy's mean size, so a lack of growth, or etching, may be false even where they agree.", "doubt": "The precursor's carbon has no sink in the model's main runs, so any that stays shuts the face, and limits the growth by assumption. A lack of deposition by the precursor alone, or a window's upper end, is therefore no sign that it's stable. In the other limit, if its carbon can also become graphite with no barrier, which may be too easy, the precursor alone first goes on depositing at 200 °C in rev-vdW-DF2. Only bare C atoms and chains become graphite, so any other fragments can jam the face, and delay that by over 100 K. Near or below the simulated amounts of CN*, NH* and N*, DFT's layers rebuild the face or react, so their saturation is unsure, and a real face may go on reacting.", "rev-vdW-DF2": {"outcomes": {"50 to 125 °C": "no growth of Mo, with solid MoN favoured", "150 to 300 °C": "no growth of Mo, with solid C favoured", "325 to 350 °C": "no growth of Mo, with solid MoN favoured", "375 to 425 °C": "no growth of Mo, with solid MoC favoured", "450 to 625 °C": "self-limited growth, with solid MoC favoured", "650 °C": "self-limited growth, with solid MoC favoured; the precursor by itself deposits more if its residues can form MoC"}, "°C": [100, 150, 200, 250, 300, 350, 400], "Mo in a cycle": [0, 0, 0, 0, 0, 0, 0.025], "Mo from the precursor alone, with no sink for its carbon": [0, 0, 0, 0, 0, 0, 0], "Mo from the precursor alone, if its residues can form solids, and its carbon graphite, with no barrier": [0, 0, 0.9, 5.1, 77, 740, 2900], "C left in broken ligands by its first dose": [19, 19, 19, 18, 14, 14, 14], "at_400_°C_where_the_cycles_give_no_growth": {"left_on_each_nm2": {"N*": 9.2, "CN*": 6.5, "C*": 0.36, "C2*": 0.34}, "most_limiting_step": "2 N* → N2*, in the dose and purge of N2H4. Its barrier on the bare face is 2.59 eV. Made ten times faster both ways, it raises the growth a few cycles later from 0.025 to 0.068, the most of 34 tried that pile up no residue. Over the last 20 of 200 more cycles the mean growth is 0.067 with that haste, and 0.025 without."}}, "r²SCAN+rVV10": {"outcomes": {"50 to 150 °C": "no growth of Mo, with solid MoN favoured", "175 to 325 °C": "no growth of Mo, with solid C favoured", "350 to 425 °C": "no growth of Mo, with solid MoN favoured", "450 to 500 °C": "no growth of Mo, with solid MoC favoured", "525 to 650 °C": "self-limited growth, with solid MoC favoured"}, "°C": [100, 150, 200, 250, 300, 350, 400], "Mo in a cycle": [0, 0, 0, 0, 0, 0, 0], "Mo from the precursor alone, with no sink for its carbon": [0, 0, 0, 0, 0, 0, 0], "Mo from the precursor alone, if its residues can form solids, and its carbon graphite, with no barrier": [0, 0, 0.012, 1.3, 8.1, 100, 700], "C left in broken ligands by its first dose": [20, 20, 20, 20, 18, 14, 14], "at_400_°C_where_the_cycles_give_no_growth": {"left_on_each_nm2": {"N*": 11, "CN*": 7.1}, "most_limiting_step": "2 N* → N2*, in the dose and purge of N2H4. Its barrier on the bare face is 2.78 eV. Made ten times faster both ways, it raises the growth a few cycles later from 0.00014 to 0.0012, the most of 33 tried that pile up no residue. Over the last 20 of 200 more cycles the mean growth is 0.0012 with that haste, and 0.00014 without."}}, "optB88-vdW": {"outcomes": {"50 to 150 °C": "no growth of Mo, with solid MoN favoured", "175 to 300 °C": "no growth of Mo, with solid C favoured", "325 to 350 °C": "no growth of Mo, with solid MoN favoured", "375 to 425 °C": "no growth of Mo, with solid MoC favoured", "450 to 600 °C": "self-limited growth, with solid MoC favoured", "625 to 650 °C": "self-limited growth, with solid Mo2C favoured; the precursor by itself deposits more if its residues can form MoC"}, "°C": [100, 150, 200, 250, 300, 350, 400], "Mo in a cycle": [0, 0, 0, 0, 0, 0.0061, 0.046], "Mo from the precursor alone, with no sink for its carbon": [0, 0, 0, 0, 0, 0, 0], "Mo from the precursor alone, if its residues can form solids, and its carbon graphite, with no barrier": [0, 0, 1.1, 6.1, 95, 870, 2900], "C left in broken ligands by its first dose": [19, 19, 19, 16, 14, 14, 14], "at_400_°C_where_the_cycles_give_no_growth": {"left_on_each_nm2": {"N*": 8.6, "CN*": 6.5, "C*": 0.46, "C2*": 0.34}, "most_limiting_step": "Mo(PhEt)2* → Mo(cyclo[C(CHCH3)CHCHCHCHCH])(PhEt)* + H*, in the dose and purge of Mo(PhEt)2. Its barrier on the bare face is 0.44 eV. Made ten times faster both ways, it raises the growth a few cycles later from 0.046 to 0.14, the most of 34 tried that pile up no residue. Over the last 20 of 200 more cycles the mean growth is 0.14 with that haste, and 0.046 without."}}, "RPBE": {"outcomes": {"50 °C": "no growth of Mo, with solid Mo2N favoured", "75 to 175 °C": "no growth of Mo, with solid MoN favoured", "200 to 650 °C": "no growth of Mo"}, "°C": [100, 150, 200, 250, 300, 350, 400], "Mo in a cycle": [0, 0, 0, 0, 0, 0, 0], "Mo from the precursor alone, with no sink for its carbon": [0, 0, 0, 0, 0, 0, 0], "Mo from the precursor alone, if its residues can form solids, and its carbon graphite, with no barrier": [0, 0, 0, 0, 0, 0, 0], "C left in broken ligands by its first dose": [0, 0, 0, 0, 0, 0, 0], "at_400_°C_where_the_cycles_give_no_growth": {"left_on_each_nm2": {"N*": 8.0, "CN*": 0.17}, "most_limiting_step": "Mo(PhEt)2* → Mo(cyclo[C(CHCH3)CHCHCHCHCH])(PhEt)* + H*, in the dose and purge of Mo(PhEt)2. Its barrier on the bare face is 0.46 eV. Made ten times faster both ways, it raises the growth a few cycles later from 0.00019 to 0.0016, the most of 35 tried that pile up no residue. Over the last 20 of 200 more cycles the mean growth is 0.00088 with that haste, and 0.00015 without."}}, "rev-vdW-DF2, if every adsorbate crowds every other": {"50 to 125 °C": "no growth of Mo, with solid MoC favoured", "150 °C": "no growth of Mo, with solid C favoured", "175 °C": "no growth of Mo, with solid MoN favoured", "200 to 400 °C": "no growth of Mo, with solid C favoured", "425 to 450 °C": "no growth of Mo, with solid Mo2N favoured", "475 °C": "no growth of Mo", "500 to 575 °C": "self-limited growth", "600 to 650 °C": "self-limited growth; the precursor by itself deposits more if its residues can form MoC"}}, "one_simulated_cycle": {"about": "Cycle 34 of rev-vdW-DF2's simulation at 450 °C, on each nm². Only the largest amounts are given.", "doses": [{"dose": "Mo(PhEt)2", "gases_given_off_less_taken_up": {"H2(g)": 1.4, "N2(g)": 1.2, "Mo(PhEt)2(g)": -0.16, "PhEt(g)": 0.035, "cyclo[C(CHCH2)CHCHCHCHCH](g)": 0.019, "HCN(g)": 0.0062}, "left_after_its_purge": {"N*": 8.1, "C2*": 3.6, "CN*": 2.0, "C*": 1.6}}, {"dose": "N2H4", "gases_given_off_less_taken_up": {"H2(g)": 32, "N2H4(g)": -16, "N2(g)": 14, "HCN(g)": 2.2}, "left_after_its_purge": {"N*": 8.1, "CN*": 4.4, "C2*": 1.6, "C*": 1.0}}]}, "simulated_window_up_to_400_°C": {"rev-vdW-DF2": "none", "r²SCAN+rVV10": "none", "optB88-vdW": "none", "RPBE": "none", "agreement": "No functional has one.", "rev-vdW-DF2, if every adsorbate crowds every other": "none"}}